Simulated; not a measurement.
{"title": "GeH₂(g) → GeH₂*, at the two atoms of one dimer (bare Si and bare Si) on otherwise Cl-covered Si(001)-2×1", "sort": "addition to dangling bonds", "process": "epitaxy on Si from the vapour, or its doping, pretreatment or contamination", "equation": "GeH₂(g) → GeH₂*", "surface": "Cl-covered Si(001)-2×1: rows of dimers, eight to a cell. Each dangling bond bears Cl, except at the reacting site. The site is the two atoms of one dimer (Si and Si), which are bare. What it costs to uncover a site isn't counted. In the equation, * marks a group on the surface.", "molecules": ["germylene"], "series": [{"series": "addition to dangling bonds, as the reaction changes (crystal: Si; face: (001)-2×1; cover of the other sites: Cl; at the two atoms of one dimer (bare Si and bare Si))", "what_changes": "the reaction", "here": "GeH₂(g) → GeH₂*"}, {"series": "addition to dangling bonds, as the cover of the other sites changes (reaction: GeH₂(g) → GeH₂*; crystal: Si; face: (001)-2×1; at the two atoms of one dimer (bare Si and bare Si))", "what_changes": "the cover of the other sites", "here": "Cl"}, {"series": "addition to dangling bonds, as the crystal changes (reaction: GeH₂(g) → GeH₂*; face: (001)-2×1; cover of the other sites: Cl; site: the two atoms of one dimer)", "what_changes": "the crystal", "here": "Si, at the two atoms of one dimer (bare Si and bare Si)"}, {"series": "addition to dangling bonds, as the site's atoms change (reaction: GeH₂(g) → GeH₂*; crystal: Si; face: (001)-2×1; cover of the other sites: Cl; site: the two atoms of one dimer)", "what_changes": "the site's atoms", "here": "at the two atoms of one dimer (bare Si and bare Si)"}], "method": {"slab": "The slab has 7 atomic layers, and was built at the bulk's r²SCAN+rVV10 lattice constants. Its lowest two layers are held, as is the underside's ending of H. The top's reconstruction and cover were chosen, and weren't tested against others. For this record DFT relaxed all but the 64 held atoms of the slab's 158 (Si₁₁₂H₃₂Cl₁₄), in a periodic cell of 15.37 by 15.37 Å at 90° (2.36 nm²) that is 27.5 Å high. Any DFT that went into making the slab beforehand, as for its lattice constants, was done in our DFT code, another plane-wave PAW code.", "dft": "Plane-wave PAW DFT in VASP 6.6.1, with a cutoff of 500 eV, the single k-point (0.25, 0.25), Gaussian smearing of 0.02 eV and a dipole correction. Each gas is one molecule in a box, at the same cutoff. The PAW datasets are VASP's Cl_h, Ge_d, H_GW and Si, whose projectors are applied in real space on slabs. Structures were converged on r²SCAN+rVV10's own forces, to 0.03 eV/Å unless a doubt says otherwise, by our optimiser, in which a learned potential only chooses the next point. Each energy is then a single point from a fresh start, with its total moment held at a whole number. Where a closed shell on a slab had orbitals that polarise easily, or a narrow gap, a start with opposed moments was tried too, and a triplet if that won, if the gap was narrow or, in r²SCAN+rVV10, if one atom had filled and empty levels close together. A molecule with a small gap was tried at other total moments. Other methods began from r²SCAN+rVV10's moments, and on a slab kept an open shell's total. The lowest state is given, and that search can miss a lower one. The values in HSE06-D3(BJ), rev-vdW-DF2 and RPBE are such single points on r²SCAN+rVV10's structures, and not those methods' own minima or saddles. RPBE has no dispersion term, so can put a state that dispersion binds, as it does a large adsorbed molecule, far too high. Short launches in RPBE start each run, seed its spins, and print the charges of r²SCAN+rVV10's orbitals, which they then hold still. Their energies and forces, of which VASP can warn, aren't used.", "search": "Paths were searched with the potential PET-MAD (PET-MAD-S 1.6, learned from r²SCAN without spin), with D3(BJ) added. From 1 choice of reacting atoms it relaxed 99 poses with the bonds half made, tried to climb from 5 of them to saddles, and drove the bonds from 10 other starts, and found 12 paths, repeats included. One of the lowest paths was then tried in DFT. A lower path, or another reaction altogether, may exist. Any barrier between the gas and the path's start wasn't searched for in DFT.", "clusters": "A value “on a cluster” is the slab's in HSE06-D3(BJ), plus the named method's less HSE06-D3(BJ)'s on H14GeSi9, which is cut from each structure around the reacting atoms, with H on its 12 cut bonds. A gas is its own cluster. Those runs are PySCF's, all-electron and scalar-relativistic (X2C), with density fitting and no counterpoise correction. The functionals are in x2c-TZVPPall with added diffuse functions, and the VV10 and rVV10 terms are evaluated on densities that were converged without them. Whatever the cluster leaves out, such as most of a molecule's binding by dispersion, stays the hybrid's. As a test of the cut, the change from r²SCAN+rVV10 to HSE06-D3(BJ) in the reaction energy differs by 0.02 eV between cluster and slab, or 0% of that value. In six other cases, ωB97M-V's values on a cluster lay a mean 0.07 eV (6%) from its values on the whole slab in our DFT code, mostly binding more, and 0.19 eV (25%) for one adsorption.", "zero_point_terms": "They are harmonic, from the vibrations of 9 atoms at and around the reacting bonds, with all the others held. Each is for r²SCAN+rVV10's own states, and needn't suit a method whose value is between others. DFT's are from central differences of 0.03 Å, which soften the turning of an X–H, so that a free H₂'s or HF's reads up to about 200i cm⁻¹. "}, "known_errors": ["This sort of step missed our check against measurements. Against the measured activation energy of acetylene's sticking on Si(001), with zero-point terms added and the lowest of our mechanisms, r²SCAN+rVV10 was 0.50 eV too low (311% of its size). On the same structures the error was 0.48 eV (302%) in HSE06-D3(BJ), 0.41 eV (255%) in rev-vdW-DF2, 0.01 eV (6%) in RPBE. An apparent activation energy of sticking is only a rough measure of the saddle's energy from the gas. These checks, and any counts of repeated searches, are from calculations in our DFT code, another code. On our DFT code's structures for 81 cases, VASP's barriers and energies differed from that code's by a mean 0.016 eV in r²SCAN+rVV10 (1.4% of their mean size), by 0.009 eV or less in HSE06-D3(BJ) and RPBE (under 1%), and by 0.031 eV in rev-vdW-DF2 (3%). In the 38 quickest of 64 cases that were repeated whole, r²SCAN+rVV10's values differed by a median 0.013 eV (1%). But three of those searches ended with another path or site, and had values up to fourfold, or 1.5 eV, apart.", "In 94 random steps of this kind, a second search with two to four times the tries found a path more than 0.1 eV lower, or one with no barrier, in 6, where barriers averaged 1.0 eV. Six slower ones hadn't ended, and neither search can find a mechanism that wasn't among its routes.", "In our DFT code, a finer k-mesh moved barriers and reaction energies by under 0.01 eV on average (under 1%), and by 0.17 eV at most.", "Energies are electronic ones, extrapolated to no smearing, with no zero-point, thermal or entropy terms and no spin–orbit coupling. They hold for this slab and coverage, and the slab's size wasn't varied for this case."], "reacting_bonds": {"site_and_mechanism": "the Ge atom bridges the two sites", "bonds_to_form": ["Ge159–Si11", "Ge159–Si12"]}, "outcome": "No barrier was found along this path. DFT followed it downhill to the reacted state. It starts 0.31 eV below the reactants apart, with the gas's nearest atom 3.7 Å from one of the surface's.", "values": [{"quantity": "barrier from the path's start to its end", "definition": "No saddle was found, in r²SCAN+rVV10. The other methods didn't test that.", "eV": {"r²SCAN+rVV10": 0.0}}, {"quantity": "reaction energy", "definition": "The energy of the path's end less that of the reactants apart. It's negative where the step releases energy. The product is the minimum in which this path ends, and may not be the lowest.", "eV": {"r²SCAN+rVV10": -3.36, "HSE06-D3(BJ)": -3.33, "rev-vdW-DF2": -2.94, "RPBE": -2.43, "ωB97M-V on a cluster": -3.05}, "agreement": "The slab's 3 methods with dispersion agree on the sign, and span 0.42 eV, or 12% of r²SCAN+rVV10's value. RPBE, without dispersion, has the same sign as r²SCAN+rVV10.", "zero_point_term_to_add_eV": {"r²SCAN+rVV10": 0.15}}], "notes": ["HSE06-D3(BJ)'s exact exchange is on VASP's coarser grid (PRECFOCK = Fast). "], "states": {"about": "All of these are r²SCAN+rVV10's, unless a key names another method. An atom's number is its place in the cell, and a bonded neighbour is any atom within about 1.3 times the sum of the covalent radii, which at a saddle can be a mere contact. Energies count from the surface before the step, with any arriving gas far away. Stiff vibrations are the harmonic ones above 1300 cm⁻¹, of the atoms around the reacting bonds alone. A slab's gap and edges are those of the whole thin slab at its k-points, surface states and underside included, so they aren't the material's own. Those points omit Γ, so they can overstate even the slab's gap, and serve only to compare states. Where a molecule has no bound empty level, its LUMO is a state of its box. The dipole is the whole cell's, and is positive where its positive end is on top. Bader's charges are left out where their basins were doubtful, and on a slab with covalent bonds between like atoms, where their signs can mislead. Hirshfeld's are on another scale, and are usually several times smaller. ", "in_order": [{"state": "the surface before the step", "is": "a minimum", "bonded_neighbours_Å": {"Si11": "Si12 2.30, Si27 2.38, Si23 2.38", "Si12": "Si11 2.30, Si28 2.33, Si24 2.33"}, "hirshfeld_charges_e": {"Si11": -0.05, "Si12": 0.11}, "gap_eV": {"r²SCAN+rVV10": 1.17, "HSE06-D3(BJ)": 1.56}, "band_edges_from_the_vacuum_eV": {"r²SCAN+rVV10": {"highest_filled": -6.07, "lowest_empty": -4.9}, "HSE06-D3(BJ)": {"highest_filled": -6.32, "lowest_empty": -4.76}}, "dipole_e_Å": -1.1}, {"state": "the arriving gas", "is": "a molecule of GeH₂", "stiff_vibrations_per_cm": [1908, 1920], "bonded_neighbours_Å": {"Ge159": "H161 1.59, H160 1.59"}, "hirshfeld_charges_e": {"Ge159": 0.23}, "homo_lumo_gap_eV": {"r²SCAN+rVV10": 2.44, "HSE06-D3(BJ)": 3.16}}, {"state": "the path's start", "is": "no minimum, but the point from which DFT's free relaxation began, as the potential's search placed it", "energy_eV": -0.31, "lengths_Å": {"Ge159–Si11": 3.95, "Ge159–Si12": 4.57}}, {"state": "the path's end", "is": "a minimum", "energy_eV": -3.36, "lengths_Å": {"Ge159–Si11": 2.38, "Ge159–Si12": 2.37}, "stiff_vibrations_per_cm": [2129, 2167], "bonded_neighbours_Å": {"Si11": "Si23 2.34, Si27 2.34, Si12 2.44, Ge159 2.38", "Si12": "Si24 2.34, Si28 2.34, Si11 2.44, Ge159 2.37", "Ge159": "H160 1.52, H161 1.52, Si12 2.37, Si11 2.38"}, "hirshfeld_charges_e": {"Si11": -0.01, "Si12": -0.01, "Ge159": 0.15}, "gap_eV": {"r²SCAN+rVV10": 1.74, "HSE06-D3(BJ)": 2.13}, "dipole_e_Å": -0.9}]}, "structures": {"about": "Positions in Å of the reacting groups and the atoms that hold them, with the vacuum along +z. The slab is periodic in its plane, so two bonded atoms may be printed a cell apart. The minima and saddles are r²SCAN+rVV10's.", "the path's start": "Si11 8.27 7.69 15.27; Si12 10.48 7.69 14.58; Si23 7.80 5.84 13.83; Si24 11.45 5.73 13.77; Si27 7.80 9.54 13.83; Si28 11.44 9.65 13.77; Ge159 9.49 7.60 19.03; H160 8.06 7.21 19.61; H161 9.20 9.14 19.26", "the path's end": "Si11 8.39 7.69 14.91; Si12 10.83 7.68 14.92; Si23 7.79 5.74 13.76; Si24 11.43 5.74 13.76; Si27 7.78 9.63 13.76; Si28 11.43 9.63 13.77; Ge159 9.61 7.70 16.95; H160 9.60 6.43 17.80; H161 9.60 9.00 17.73"}, "run_times": ["relaxations with the learned potential PET-MAD and D3(BJ) (158 atoms): 81 s on 8 vCPUs (AMD EPYC).", "search for the step's paths with the learned potential PET-MAD and D3(BJ) (161 atoms): 2,623 s on 16 vCPUs (AMD EPYC).", "single points of a molecule or a capped cluster in HSE06-D3(BJ), ωB97M-V, r²SCAN+rVV10, in a triple-zeta basis, in PySCF, 2 runs (3 to 21 atoms): 8 to 211 s each on 8 vCPUs (AMD EPYC).", "single points of a molecule or a capped cluster in HSE06-D3(BJ), ωB97M-V, r²SCAN+rVV10, in a triple-zeta basis, in PySCF (24 atoms): 307 s on 16 vCPUs (AMD EPYC)."]}